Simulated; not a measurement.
{"material": "I4/mcm Ni₂B(101) on Fm-3m Pd(111)", "family": "joints between two conductors", "design": {"substrate": "Pd", "film": "Ni2B", "fit": 1}, "method": "One abrupt interface between two stoichiometric slabs in vacuum, at 0 K, with the film strained to the substrate. Indices are on the axes of each space group's standard setting. Each crystal was relaxed beforehand in r²SCAN+rVV10 in VASP. The learned potential PET-MAD ranked its faces and endings, and with D3 chose the arrangement, and but for magnetic metals and some other magnets set the film's thinning and inner displacements and each slab's far face, which DFT holds as they are. r²SCAN+rVV10 in our DFT code (PAW, 480 eV, dipole correction) relaxed up to 6 Å on each side of the interface, and the same atoms of each slab alone, for up to three pairs of endings. The values are those of the pair with the highest work of separation less the cost of its two cuts, which is the potential's less what the bare slabs gain in DFT.", "check_against_measurements": {"summary": "The works were compared with published values for 30 pairs. The 6 pairs of solid elements, whose values rest on estimated surface energies, were 0.27 J/m² off (root mean square), but the 24 of a metal on a carbide, nitride or boride, mostly measured as liquid drops and then raised by 28% (the median by which the solid metals' calculated surface energies exceed their liquids' measured surface tensions), were 1.3 J/m² too high on average, and their differences hardly beat predicting none (1.15 against 1.26 J/m²). The work functions of 41 faces, nearly all of elements, were 0.31 eV off, and 0.11 eV too low on average. Works between other compounds, and the distance, are unchecked. About a fifth of the library was added after this comparison: most of its magnets, ordered alloys and semimetals, every crystal of over 24 atoms, and those with Pr, Nd or a noble gas.", "properties": {"work of separation": {"bar": "missed, with an error in a change of 1.18 J/m², against a bar of 0.45 and 1.44 for predicting no change", "least_change_taken_as_resolved": "1.45 J/m²"}, "contact potential": {"bar": "missed, with an error in a change of 0.41 eV, against a bar of 0.30 and 0.82 for predicting no change", "least_change_taken_as_resolved": "0.45 eV"}}}, "warnings": ["Nothing tests how far the two crystals would react in time, or whether this interface could be grown. Other faces, endings or oxygen contents can give very different values."], "substrate": {"formula": "Pd", "space_group": "Fm-3m", "lattice_lengths_A": [3.897, 3.897, 3.897], "face": "(111)", "cells_in_the_ending": 1, "outer_planes_before_relaxing": "Pd, Pd at 2.3 Å", "bare_work_function_eV": 5.33}, "film": {"formula": "Ni2B", "space_group": "I4/mcm", "lattice_lengths_A": [4.922, 4.922, 4.195], "face": "(101)", "cells_in_the_ending": 1, "outer_planes_before_relaxing": "NiB, Ni at 0.5 Å, NiB at 1.7 Å, Ni at 2.1 Å", "on_the_relaxed_bare_face": "each element's outermost atom lies at a depth of 0.0 Å for Ni and 0.2 Å for B", "note": "The lattice lengths are the unstrained crystal's, and the bare levels the strained film's.", "bare_work_function_eV": 5.01}, "fit": "3 cells of Ni₂B(101) on 7 of Pd(111), with [010] along [1-21], in 46.0 Å² and 105 atoms; the film is strained by −0.6% and −3.0% in the plane and +2.3% along its normal", "values": {"work_of_separation_J_per_m2": 4.13, "shortest_distance_across_A": 2.11, "contact_potential_eV": -0.31}, "standard_errors": {}, "definitions": {"work_of_separation_J_per_m2": "The energy to part the interface into two relaxed slabs, with the film still strained.", "shortest_distance_across_A": "The shortest distance between an atom of the substrate and one of the film.", "contact_potential_eV": "The film's work function less the substrate's, on the bare faces that join."}, "search": ["the learned potential PET-MAD, with D3's dispersion, relaxed 32 placings, and has a work of separation of 4.32 J/m² for this one", "Ni₂B ends, before relaxing and in one cell of its face, in NiB, Ni at 0.5 Å, NiB at 1.7 Å, Ni at 2.1 Å"], "other_endings": [], "bonding": "shortest distance across 2.11 Å (B–Pd, the film's atom first); contacts within 1.17 times their covalent radii and 0.7 Å of both atoms' shortest: B–Pd 10.9 per nm² at 2.11–2.27 Å, Ni–Pd 32.6 per nm² at 2.41–2.77 Å", "structure": {"cell_A": [[0.0, 4.773, 0.0], [-9.645, -2.387, 0.0], [0.0, 0.0, 38.4]], "symbols": "Pd Pd Pd Pd Pd Pd Pd Pd Pd Pd Pd Pd Pd Pd Pd Pd Pd Pd Pd Pd Pd Pd Pd Pd Pd Pd Pd Pd Pd Pd Pd Pd Pd Pd Pd Pd Pd Pd Pd Pd Pd Pd Ni B Ni Ni B Ni Ni B Ni Ni B Ni Ni B Ni Ni B Ni Ni B Ni Ni B Ni Ni B Ni Ni B Ni Ni B Ni Ni B Ni Ni B Ni Ni B Ni Ni B Ni Ni B Ni Ni B Ni Ni B Ni Ni B Ni Ni B Ni Ni B Ni", "substrate_atoms": 42, "positions_from_the_learned_potential_A": [[-6.89, 0.8, 7.59], [-8.27, 1.59, 9.85], [0.0, 4.77, 12.07], [-6.89, 0.8, 14.31], [-8.27, 1.61, 16.56], [-8.26, 0.02, 18.69], [-4.13, 0.8, 7.59], [-5.51, 1.59, 9.85], [-6.89, 2.39, 12.07], [-4.14, 0.8, 14.3], [-5.52, 1.6, 16.56], [-5.55, -0.06, 18.73], [-5.51, 3.18, 7.59], [-6.89, -0.8, 9.85], [-8.27, -0.0, 12.07], [-5.5, 3.18, 14.3], [-6.89, -0.81, 16.51], [-6.85, 2.39, 18.89], [-1.38, 0.8, 7.59], [-2.75, 1.59, 9.85], [-4.13, 2.39, 12.07], [-1.38, 0.79, 14.31], [-2.76, 1.59, 16.52], [-2.84, 0.09, 18.86], [-2.75, 3.18, 7.59], [-4.13, -0.8, 9.85], [-5.51, -0.0, 12.07], [-2.74, 3.19, 14.31], [-4.11, -0.79, 16.52], [-4.06, 2.45, 18.79], [-8.26, -1.59, 7.59], [-9.64, -0.8, 9.85], [-1.38, 2.39, 12.07], [-8.27, -1.59, 14.29], [-9.64, -0.83, 16.53], [-0.04, 4.68, 19.07], [-9.64, 0.8, 7.59], [-1.38, 3.97, 9.85], [-2.76, -0.0, 12.07], [-0.0, 3.18, 14.31], [-1.37, 3.98, 16.6], [-1.33, 2.31, 18.73], [-6.26, -1.19, 30.81], [-4.95, 0.4, 30.58], [-6.86, 1.24, 30.42], [-4.89, 1.99, 29.3], [-3.6, 0.37, 29.06], [-5.5, -0.4, 28.72], [-6.75, 1.2, 27.63], [-8.66, 0.4, 27.39], [-4.14, 1.2, 27.14], [-5.4, -0.41, 26.01], [-7.31, 0.39, 25.76], [-6.0, 1.98, 25.51], [-4.04, 1.21, 24.39], [-5.96, 0.41, 24.15], [-7.87, 1.19, 23.88], [-5.9, 1.99, 22.8], [-4.58, 0.38, 22.46], [-6.49, -0.4, 22.25], [-7.76, 1.19, 21.07], [-3.18, 0.46, 20.91], [-5.11, 1.24, 20.71], [-9.48, 1.2, 30.81], [-8.16, -1.99, 30.58], [-0.42, 1.24, 30.42], [-8.11, -0.4, 29.3], [-6.82, 2.76, 29.06], [-8.71, 1.99, 28.72], [-0.32, 1.2, 27.63], [-2.23, 0.4, 27.39], [-7.36, -1.18, 27.14], [-8.62, 1.98, 26.01], [-0.88, 0.39, 25.76], [-9.22, -0.41, 25.51], [-7.26, -1.19, 24.39], [-9.16, -1.97, 24.09], [-1.43, 1.2, 23.89], [-9.14, -0.4, 22.76], [-7.81, 2.74, 22.51], [-0.07, 4.34, 22.22], [-1.29, 1.26, 21.11], [-6.41, 2.82, 20.92], [-8.32, -1.24, 20.76], [-3.05, 1.2, 30.81], [-1.73, 2.78, 30.58], [-3.64, 3.63, 30.42], [-1.68, -0.4, 29.3], [-0.39, 2.76, 29.06], [-2.28, 1.99, 28.72], [-3.54, 3.59, 27.63], [-5.45, 2.79, 27.39], [-0.93, 3.59, 27.14], [-2.19, 1.98, 26.01], [-4.09, 2.77, 25.76], [-2.79, -0.41, 25.51], [-0.82, 3.6, 24.39], [-2.73, 2.8, 24.13], [-4.64, 3.6, 23.88], [-2.69, -0.37, 22.79], [-1.4, 2.77, 22.54], [-3.3, 2.02, 22.24], [-4.53, -1.12, 21.05], [-9.59, 0.47, 20.44], [-1.89, 3.57, 20.76]], "relaxed_positions_A": [[-6.89, 0.8, 7.59], [-8.27, 1.59, 9.85], [0.0, 4.77, 12.07], [-6.9, 0.8, 14.31], [-8.28, 1.61, 16.57], [-8.27, 0.03, 18.71], [-4.13, 0.8, 7.59], [-5.51, 1.59, 9.85], [-6.89, 2.39, 12.07], [-4.15, 0.79, 14.3], [-5.53, 1.6, 16.56], [-5.56, -0.05, 18.73], [-5.51, 3.18, 7.59], [-6.89, -0.8, 9.85], [-8.27, 0.0, 12.07], [-5.51, 3.18, 14.3], [-6.9, -0.82, 16.52], [-6.86, 2.39, 18.94], [-1.38, 0.8, 7.59], [-2.75, 1.59, 9.85], [-4.13, 2.39, 12.07], [-1.38, 0.78, 14.31], [-2.77, 1.58, 16.53], [-2.85, 0.1, 18.9], [-2.75, 3.18, 7.59], [-4.13, -0.8, 9.85], [-5.51, 0.0, 12.07], [-2.75, 3.18, 14.31], [-4.12, -0.79, 16.53], [-4.08, 2.46, 18.79], [-8.26, -1.59, 7.59], [-9.64, -0.8, 9.85], [-1.38, 2.39, 12.07], [-8.27, -1.6, 14.3], [-9.65, -0.84, 16.54], [-0.06, 4.67, 19.11], [-9.64, 0.8, 7.59], [-1.38, 3.97, 9.85], [-2.76, 0.0, 12.07], [-0.01, 3.17, 14.32], [-1.38, 3.98, 16.61], [-1.35, 2.32, 18.74], [-6.25, -1.18, 30.85], [-4.93, 0.41, 30.62], [-6.84, 1.25, 30.46], [-4.88, 2.0, 29.33], [-3.59, 0.38, 29.09], [-5.49, -0.39, 28.76], [-6.74, 1.21, 27.67], [-8.65, 0.41, 27.43], [-4.13, 1.21, 27.18], [-5.39, -0.4, 26.05], [-7.29, 0.4, 25.8], [-5.99, 1.99, 25.54], [-4.04, 1.2, 24.41], [-5.95, 0.41, 24.18], [-7.86, 1.19, 23.91], [-5.91, 1.99, 22.82], [-4.59, 0.39, 22.5], [-6.5, -0.39, 22.28], [-7.77, 1.18, 21.1], [-3.2, 0.45, 20.95], [-5.13, 1.24, 20.72], [-9.47, 1.21, 30.85], [-8.15, -1.98, 30.62], [-0.41, 1.25, 30.46], [-8.09, -0.39, 29.33], [-6.8, 2.77, 29.09], [-8.7, 2.0, 28.76], [-0.31, 1.21, 27.67], [-2.22, 0.41, 27.43], [-7.35, -1.17, 27.18], [-8.6, 1.99, 26.05], [-0.86, 0.4, 25.8], [-9.2, -0.4, 25.54], [-7.25, -1.19, 24.42], [-9.15, -1.97, 24.13], [-1.42, 1.2, 23.92], [-9.14, -0.4, 22.79], [-7.81, 2.74, 22.54], [-0.08, 4.35, 22.26], [-1.29, 1.27, 21.13], [-6.44, 2.82, 20.96], [-8.35, -1.24, 20.77], [-3.04, 1.21, 30.85], [-1.72, 2.79, 30.62], [-3.63, 3.64, 30.46], [-1.66, -0.39, 29.33], [-0.37, 2.77, 29.09], [-2.27, 2.0, 28.76], [-3.53, 3.6, 27.67], [-5.44, 2.8, 27.43], [-0.92, 3.6, 27.18], [-2.17, 1.99, 26.05], [-4.08, 2.78, 25.8], [-2.77, -0.4, 25.54], [-0.81, 3.59, 24.42], [-2.73, 2.8, 24.17], [-4.64, 3.6, 23.92], [-2.69, -0.37, 22.82], [-1.41, 2.77, 22.58], [-3.3, 2.02, 22.27], [-4.54, -1.12, 21.07], [-9.6, 0.46, 20.46], [-1.9, 3.56, 20.78]], "largest_force_eV_per_A": 0.015}, "run_times": ["structure search with the learned potential PET-MAD and D3 (105 atoms): 138 s on 16 vCPUs (AMD EPYC).", "r²SCAN+rVV10 relaxation of a slab in our DFT code, 3 runs (42 to 105 atoms): 53 to 419 s each on 16 vCPUs (Intel Xeon).", "r²SCAN+rVV10 single point of a slab in our DFT code, 3 runs (42 to 105 atoms): 143 to 614 s each on 16 vCPUs (Intel Xeon)."]}